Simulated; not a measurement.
{"formula": "Na", "space_group": "Im-3m", "property": "the elastic constants, and the bulk, shear and Young's moduli", "method": {"name": "small strains, starting from the crystal as relaxed in optB88-vdW", "program": "VASP 6.6.1", "run_in": "optB88-vdW", "as_run": ["VASP strained the relaxed crystal, in optB88-vdW."], "in_general": "The cell is strained slightly along each independent direction, its atoms are relaxed, and the elastic constants are read from the stresses, in the ground state's own method and magnetic order. The moduli are Hill's means for a dense polycrystal at 0 K. They say how a perfect crystal gives at first, and nothing of when it yields or breaks. Our DFT code, VASP or ABINIT gives the forces and stresses, and our own scripts fit the constants to them. Outside our DFT code they also relax the atoms, and they correct VASP's stress for its cutoff."}, "notes": ["VASP strained the relaxed crystal, in optB88-vdW."], "caution": "Some of these results are doubtful; see the notes after them.", "values": {"bulk_modulus_in_GPa": 8, "shear_modulus_in_GPa": 3, "Young's_modulus_in_GPa": 7}, "structure": {"cell": {"a": 4.159}, "sites": [["Na", "2a", 0, 0, 0]], "relaxed_in": "optB88-vdW", "starting_structure": "a measured one from the Crystallography Open Database"}, "notes_on_the_results": {"notes": ["Elastic constants in GPa (atoms relaxed under strains of about 2%): C₁₁ = 8.8, C₁₂ = 7.5, C₄₄ = 6.3.", "A polycrystal, by Hill's mean: bulk modulus 7.9 GPa, shear modulus 2.8 GPa, Young's modulus 7.4 GPa, Poisson's ratio 0.34. The crystal is so anisotropic that the mean is only a rough guide, since Reuss's and Voigt's bounds put the shear modulus between 1.5 and 4.0 GPa."]}, "run_times": {"this_calculation": ["The learned potential PET-OMat, finite-difference Hessian to precondition DFT's relaxation, 2 runs (1 atom): 1 s each on 4 vCPUs (Intel Xeon).", "VASP, optB88-vdW relaxation in a fixed cell for the elastic constants, 2 runs (1 atom, 23×23×23 k-mesh, 1 step): 47 to 51 s each on 16 vCPUs.", "Together these used 26 vCPU-minutes."]}}